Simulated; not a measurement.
{"formula": "Mg5PdAu6", "space_group": "Immm", "property": "relaxed structure and formation energy", "method": {"name": "r²SCAN", "program": "dft", "known_error": "On alloys and other crystals with few anions or none in our tests, it missed measured formation enthalpies by 0.05 eV per atom and volumes by 1.5% on average. Its competing phases and elements may have used any of our builds. Put on one zero, their energies agreed within 0.13 meV per atom in nine of ten, but about one magnetic run in fifty ended in another state."}, "notes": ["A learned potential took the relaxation's first steps, and DFT finished it. No distortion of lower symmetry was looked for, except any that an order of spins or orbitals brings, so the crystal may be unstable against one.", "The values with spin–orbit coupling rest on a further run, with no atom moved. All the others leave it out.", "The hull is built from a list of measured and predicted phases of these elements, in the same method. Most of those were relaxed by a learned potential and then loosely by DFT, which in a few left the potential's cell as it was.", "In our tests the cohesive energies of 22 transition metals missed by 0.4 eV per atom on average, and a compound carries its elements' errors in proportion.", "The states at the Fermi level are averaged over about 0.1 eV.", "A label such as Mg1 counts that element's sites, in the structure's order.", "The formation energy is relative to hcp Mg, fcc Pd (ferromagnetic in r²SCAN, unlike the real metal; the moments lower that metal by about 10 meV per Pd atom) and fcc Au.", "Our list of phases has no other structure of this formula, so none was compared."], "values": {"formation_energy_eV_per_atom": -0.56, "energy_above_hull_meV_per_atom": 26, "cohesive_energy_eV_per_atom": 3.33, "band_gap_eV": 0.0, "states_at_fermi_level_per_eV_per_atom": 0.29, "unenhanced_sommerfeld_coefficient_mJ_per_K2_per_mol_of_atoms": 0.69, "density_g_per_cm3": 11.39, "volume_Å3_per_atom": 17.12, "magnetic_order": "none", "formation_energy_with_spin_orbit_eV_per_atom": -0.565, "band_gap_with_spin_orbit_eV": 0.0, "states_at_fermi_level_with_spin_orbit_per_eV_per_atom": 0.3, "dimensions_of_bonding": 3, "is_polar": false, "nearest_neighbours_Å": {"Mg–Au": 2.75, "Pd–Au": 2.87}, "neighbours": {"Mg1": "8 Au (4 at 2.75 and 4 at 2.81 Å) and 4 Mg at 3.21 Å", "Mg2": "8 Au (2 at 2.77, 4 at 2.85 and 2 at 2.89 Å), 2 Pd at 3.05 Å and 2 Mg at 3.22 Å", "Mg3": "8 Au (2 at 2.78, 4 at 2.79 and 2 at 2.80 Å) and 4 Mg (2 at 3.21 and 2 at 3.22 Å)", "Pd": "8 Au (4 at 2.87 and 4 at 2.89 Å) and 4 Mg at 3.05 Å", "Au1": "6 Mg (2 at 2.75, 2 at 2.77 and 2 at 2.80 Å), 2 Pd at 2.89 Å and 5 Au (4 at 3.18 and 1 at 3.20 Å)", "Au2": "7 Mg at 2.78 to 2.89 Å, 1 Pd at 2.87 Å and 4 Au (2 at 3.12 and 2 at 3.18 Å)"}, "lowest_mixture_of_other_formulas": [{"formula": "MgAu", "space_group": "Pm-3m", "share_of_atoms": 0.667, "formation_energy_eV_per_atom": -0.61, "structure_is_from": "the Materials Project"}, {"formula": "MgPdAu2", "space_group": "P4/mmm", "share_of_atoms": 0.333, "formation_energy_eV_per_atom": -0.536, "structure_is_from": "Alexandria"}], "energy_above_that_mixture_meV_per_atom": 26}, "structure": {"cell": {"a": 4.463, "b": 6.862, "c": 13.421}, "sites": [["Mg", "2a", 0, 0, 0], ["Mg", "4i", 0, 0, 0.345], ["Mg", "4j", 0.5, 0, 0.1715], ["Pd", "2d", 0.5, 0, 0.5], ["Au", "4h", 0, 0.2669, 0.5], ["Au", "8l", 0, 0.2429, 0.1686]], "relaxed_in": "r²SCAN", "before_relaxation": {"source": "a calculated one from the Alexandria database", "space_group": "Immm", "cell": {"a": 4.405, "b": 7.212, "c": 13.318}, "sites": [["Mg", "2a", 0, 0, 0], ["Mg", "4i", 0, 0, 0.3495], ["Mg", "4j", 0.5, 0, 0.1735], ["Pd", "2d", 0.5, 0, 0.5], ["Au", "4h", 0, 0.2712, 0.5], ["Au", "8l", 0, 0.2414, 0.1687]]}}, "notes_on_the_results": {"notes": ["The relaxed crystal is itself among the listed phases, one from Alexandria.", "No lower state came from starting with parallel spins."]}, "run_times": {"relaxation_and_ground_state": ["The learned potential PET-MAD, first guess at the structure, which DFT may not use (12 atoms): 18 s on 4 vCPUs (AMD EPYC).", "r²SCAN single point, 5 runs (12 atoms): from 14 s (160 k-points, light settings) to 26 s (432 k-points) on 4 vCPUs (AMD EPYC), summing to 98 s.", "r²SCAN relaxation (12 atoms, 192 k-points, 5 steps): 12 s on 16 vCPUs (AMD EPYC).", "r²SCAN single point with band energies (12 atoms, 243 k-points, bands at 171 k-points): 16 s on 16 vCPUs (AMD EPYC).", "r²SCAN single point with density of states (12 atoms, 135 k-points, 1,080-point k-mesh for the density of states): 9 s on 16 vCPUs (AMD EPYC).", "r²SCAN+SOC single point with density of states (12 atoms, 135 k-points, 1,080-point k-mesh for the density of states): 36 s on 16 vCPUs (AMD EPYC).", "Together these used 27 vCPU-minutes."]}}